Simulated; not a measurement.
{"formula": "Sr3Nb4O12", "space_group": "Im-3", "property": "optical response and colour of a metal", "method": {"name": "r²SCAN", "program": "dft", "known_error": "In our tests on 21 metals, its reflectance near 633 nm missed the measured one by 4 percentage points in the median, but by 19 to 28 in copper, TiN and AuAl₂, and in an earlier test by 38 in VN."}, "notes": ["The spectrum is that of independent particles, without local fields or spin–orbit coupling. The free electrons' damping isn't calculated, but taken as 0.1 eV. The transitions between bands are smeared by 0.1 eV, and their lifetimes, which would smooth peaks and dips, are left out.", "A reflectance is a flat surface's at normal incidence, and the colour is that of its mirror reflection in daylight. They and ε are means over polarisations. The film is free-standing and has that mean ε, and the sunlight is AM1.5G. The sphere is far smaller than the wavelength, and a value for a range is a mean over photon energy. The dip is the lowest clear local minimum from 390 to 750 nm, and its place is only rough.", "Correlation, which makes the electrons of a narrow d band heavier, is left out, so the real plasma energies are probably lower.", "The lowest plasmon is taken as the first energy at which ε₁ rises through zero with an ε₂ under 2, or under 5 if that zero is sharp. The strongest peak of energy loss can lie far higher."], "structure": {"cell": {"a": 7.994}, "sites": [["Sr", "6b", 0, 0.5, 0.5], ["Nb", "8c", 0.25, 0.25, 0.25], ["O", "24g", 0, 0.2458, 0.2661]], "relaxed_in": "r²SCAN", "starting_structure": "a calculated one from the Alexandria database"}, "values": {"unscreened_plasma_energy_of_free_electrons_eV": 3.68, "lowest_plasmon_eV": 1.83, "interband_onset_eV": null, "width_of_clear_window_above_plasmon_eV": 2.37, "reflectance_percent": {"450 nm": 7, "550 nm": 2, "633 nm": 1, "650 nm": 5}, "permittivity_at_633_nm": {"ε1": 0.66, "ε2": 0.21}, "dip_in_reflectance": {"wavelength_nm": 600, "reflectance_percent": 0}, "interband_ε2": {"0.5 eV": 4.6, "0.75 eV": 1.2, "1 eV": 0.35, "1.25 eV": 0.14, "1.5 eV": 0.07, "2 eV": 0.03, "3 eV": 0.04, "5 eV": 4.6}, "colour_CIELAB": {"L*": 17, "a*": 7, "b*": -24, "C*": 25}, "sunlight_absorbed_by_an_opaque_piece_percent": 52, "daylight_through_a_10_nm_film_percent": 98, "absorption_of_a_small_sphere_in_water_um2_per_um3": {"400 to 700 nm": 1.5, "700 to 1350 nm": 42}, "mean_interband_ε2_from_800_to_2500_nm": 0.87}, "ground_state": {"method": "r²SCAN", "program": "dft", "energy_above_hull_meV_per_atom": 2, "magnetic_order": "none"}, "notes_on_the_results": {"notes": ["With the transitions between bands, the lowest plasmon lies at 1.83 eV, where the mean ε₁ rises through zero and ε₂, with the free electrons' part, is 0.26.", "Up to 8 eV, the mean ε₂ of the transitions between bands has a local peak of 7.0 at 5.9 eV. It is already over 1 at 0.3 eV, the lowest energy that is looked at, so no onset is given. But it falls under 1 higher up. Counting only energies below 5 eV, it stays there longest from 0.78 eV, and that stretch ends at 4.20 eV. It stays under 1 from the plasmon up to 4.20 eV, which is a clear window of 2.37 eV.", "Between 0.5 and 5 eV, a small sphere of it in water absorbs with its most prominent peak at 1.39 eV, where its cross-section for each volume is 248 μm² per μm³ and ε is −3.5 + 0.60i. The sphere's plasmon needs ε₁ near −3.5 and a small ε₂."]}, "run_times": {"this_property": ["r²SCAN single point with independent-particle optics (19 atoms, 256 k-points, 115 empty bands): 25 min on 4 vCPUs (AMD EPYC)."]}}